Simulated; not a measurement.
{"formula": "Ca3Pd9AuB2", "space_group": "P-3m1", "property": "electric field gradients and quadrupole couplings", "method": {"name": "r²SCAN", "program": "our DFT code", "known_error": "These runs use's own PAW data, which differ from the ground state's."}, "notes": ["The gradients are for atoms at rest. Vzz is the tensor's principal value of largest size. A coupling is the size of eQVzz/h, for the isotope's tabulated quadrupole moment Q (Stone, IAEA, INDC(NDS)-0833, 2021). A site's number counts its element's sites in the structure's order.", "Spin–orbit coupling is left out, which can move the gradients at and beside Au. In our tests it moved some heavy elements' by next to nothing, and Bi's in Bi₂Se₃ by over half."], "values": {"sites": {"Ca1": {"Vzz_1e21_V_per_m2": -0.78, "asymmetry": 0.0, "isotope": "43Ca", "quadrupole_coupling_size_MHz": 0.771, "highest_NQR_line_MHz": 0.165}, "Ca2": {"Vzz_1e21_V_per_m2": 1.74, "asymmetry": 0.0, "isotope": "43Ca", "quadrupole_coupling_size_MHz": 1.72, "highest_NQR_line_MHz": 0.368}, "Pd1": {"Vzz_1e21_V_per_m2": 7.34, "asymmetry": 0.74, "isotope": "105Pd", "quadrupole_coupling_size_MHz": 117, "highest_NQR_line_MHz": 32.3}, "Pd2": {"Vzz_1e21_V_per_m2": -7.29, "asymmetry": 0.04, "isotope": "105Pd", "quadrupole_coupling_size_MHz": 116, "highest_NQR_line_MHz": 34.9}, "Au": {"Vzz_1e21_V_per_m2": -30.0, "asymmetry": 0.0, "Vzz_axis": "along c", "isotope": "197Au", "quadrupole_coupling_size_MHz": 396, "highest_NQR_line_MHz": 198}, "B": {"Vzz_1e21_V_per_m2": -0.15, "asymmetry": 0.0, "isotope": "11B", "quadrupole_coupling_size_MHz": 0.147, "highest_NQR_line_MHz": 0.073}}}, "structure": {"cell": {"a": 5.752, "c": 9.21}, "sites": [["Ca", "1a", 0, 0, 0], ["Ca", "2d", "1/3", "2/3", 0.3842], ["Pd", "3e", 0.5, 0, 0], ["Pd", "6i", 0.1637, 0.8363, 0.7322], ["Au", "1b", 0, 0, 0.5], ["B", "2d", "1/3", "2/3", 0.854]], "relaxed_in": "r²SCAN", "starting_structure": "a calculated one from the Alexandria database"}, "ground_state": {"method": "r²SCAN", "program": "our DFT code", "energy_above_hull_meV_per_atom": 94, "magnetic_order": "none"}, "notes_on_the_results": {"notes": ["By Löwdin's projections in our DFT code, Au's d orbitals hold 9.68 electrons, and dxy + dx²−y² − (dxz + dyz)/2 − dz² is +0.05, with z along the axis of Vzz. These counts move charge from anions to cations, so they compare only between sites with like neighbours, and to about 0.03 electron. A positive imbalance makes Vzz more positive, but uneven p orbitals, which aren't counted, often outweigh it.", "The gradient at Pd1 and Pd2 is what is left of large parts that cancel. In our repeats of gradients over 0.3 × 10²¹ V/m² that passed our other checks, our DFT code's and VASP's sizes differed by over a quarter at 3 of 36 sites of Pd.", "The gradient at Au is less sure than the known error says. Those of linear gold(I) were 11 to 38% too small, and those of square-planar gold(III) up to 1.9 mm/s off, most of all where the measured one is near zero.", "At Ca1, Ca2, Pd1, Pd2 and B, a coarser mesh of k-points may change the gradient by up to a quarter, or by 0.04 × 10²¹ V/m² where it is small."]}, "run_times": {"this_property": ["Our DFT code, r²SCAN single point with electric field gradients (15 atoms, 847 k-points): 2.1 min on 4 vCPUs (Intel Xeon).", "Our DFT code, r²SCAN single point with electric field gradients on a coarser k-mesh as a check (15 atoms, 450 k-points): 79 s on 4 vCPUs (Intel Xeon).", "Our DFT code, r²SCAN single point (15 atoms, 450 k-points): 28 s on 16 vCPUs (Intel Xeon).", "Together these used 21 vCPU-minutes."]}}